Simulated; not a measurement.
{"fragment": "SiH", "formula": "SiH", "face": "Co(0001)", "about": "Part of a network of reactions for the thermal atomic layer deposition of Co on itself. The slab was cut from the crystal at rev-vdW-DF2's lattice (a = 2.478, c = 4.003 Å), and is 6.0 Å thick, with its lowest 50% of atoms held. It's a magnet in rev-vdW-DF2, with up to 1.7 μB on an atom, and the learned potentials that proposed its structures take no spin. In rev-vdW-DF2's tests of this slab with Cl, CO and an adatom, a finer k-mesh than the energies' moved an energy of adsorption by up to 0.02 eV (1.2%), a wider cell (where the site was the same) by 0.01 eV (0.7%), and more held layers by 0.02 eV (0.9%), where the percentages are of those energies' mean size. r²SCAN+rVV10 makes the clean slab a stronger magnet than rev-vdW-DF2 does (1.80 μB an atom against 1.67), and can stand apart on it: counted from CH₄ and H₂, it puts a C atom 0.67 eV higher, against at most 0.13 on the pure metals without spin.", "method": "Plane-wave PAW DFT. rev-vdW-DF2 made the structures and vibrations, from starts that learned potentials proposed, and r²SCAN+rVV10, optB88-vdW and RPBE are single points on those structures. optB88-vdW is close kin to rev-vdW-DF2, so their agreement shows little, and RPBE has no dispersion, so it binds large fragments too weakly. A star marks what is adsorbed. Each fragment is alone in its cell on a clean face, where a film that grows is crowded and rough. Energies are electronic, with no zero-point energy unless they say so. The slab is Co64, with its lowest 32 atoms held, in a cell of 0.85 nm² by 22.5 Å, with a dipole correction. Its k-mesh is 2×2 shifted for structures and 3×3 shifted for energies, which are extrapolated from a Gaussian smearing of 0.2 eV. Each energy had a search for lower electronic states. rev-vdW-DF2's also tested for a magnet, and the other methods have spin only where it found one. Free molecules and solids were relaxed in rev-vdW-DF2 too, in cells and meshes of their own, and each method has one cutoff for them and the slab. Atoms count as bonded within 1.22 times the sum of their covalent radii plus 0.1 Å, and hollows of different stacking aren't told apart. Wavenumbers are with the slab held still, so by the reduced mass the stretch of a bond to one of its atoms is too low, by up to about half where that atom is much the lighter.", "search": "The learned potential PET-MAD relaxed 32 starts, which were made by docking it at random sites. It then tried 16 changes to the lowest. Another learned potential relaxed 48 more starts. DFT relaxed 3 of the proposed structures.", "known_errors": ["Against 9 binding energies of H, O and small molecules on Ru, Rh and Ir, derived from measurements, the mean absolute error was 0.33 eV (29% of the mean size) in rev-vdW-DF2, 0.49 (43%) in r²SCAN+rVV10, 0.33 (29%) in optB88-vdW and 0.29 (25%) in RPBE. In rev-vdW-DF2, all of them were too strong. RPBE's error is mostly that of NH₃ and two alkanes, which it binds too weakly or not at all. In rev-vdW-DF2, 7 differences between them of over 0.2 eV (0.61 on average) were 25% off, and 100% had the right sign. So rev-vdW-DF2 missed our pass mark (0.2 eV and 25%, with differences under 50% off and 85% right in sign). Trends between faces are barely tested. No measured case had a halogen, a precursor or a large ligand, or was on Mo or a compound.", "A random 75 early fragments were searched again, about three times as hard and from another seed. In rev-vdW-DF2 that found a state over 0.1 eV lower (3% of a mean formation energy) in 6 of them, by at most 0.8 eV. The larger ones among them had had about 50 to 65 starts on PET-MAD, where later ones have 112."], "first_starts_that_became_something_else_on_PET-MAD": {"H* + Si*": 21}, "formation_energy_eV": {"reaction": "SiH4(g) → SiH* + 1.5 H2(g)", "rev-vdW-DF2": -0.99, "r²SCAN+rVV10": -0.73, "optB88-vdW": -0.88, "RPBE": -0.52, "range": "0.47 eV, 60% of their mean size (0.26 eV without RPBE)", "signs": "agree"}, "in_rev-vdW-DF2": {"bonded": "Si to 3 Co", "bonds_to_the_slab_Å": {"Si1–Co(s)": [2.23, 2.23, 2.23]}, "own_bonds_Å": {"Si1–H2": 1.5}, "bader_charge_e": 0.34, "bader_charges_e": {"Si1": 0.96, "H2": -0.61}, "work_function_eV": {"clean": 5.21, "with_it": 5.0}, "d_band_centre_of_the_bonded_atoms_when_clean_eV": -1.39, "moment_of_the_cell_μB": {"clean": 106.89, "with_it": 105.28}, "largest_move_of_a_slab_atom_Å": 0.07, "wavenumbers_cm-1": "165 166 368 440 444 2088", "poses_and_their_eV_above_it_on_the_structures_mesh": [["Si to 3 Co", 0.0], ["Si to 3 Co", 0.04]], "structure_Å": "Si1 0.00 0.00 1.66; H2 -0.01 0.00 3.17; Co(s) -1.30 -0.75 0.01; Co(s) 1.29 -0.75 0.01; Co(s) 0.00 1.50 0.01"}, "run_times": ["a search for a fragment's poses with the learned potential PET-MAD (66 atoms): 101 s on 16 vCPUs (Intel Xeon).", "relaxations with a learned potential, and not DFT (66 atoms): 6 s on one shared H100.", "rev-vdW-DF2 relaxation of a slab, 4 runs (64 to 66 atoms): 82 to 358 s each on 16 vCPUs (AMD EPYC, Intel Xeon).", "rev-vdW-DF2 single point on a slab, with a search for lower electronic states, 3 runs (64 to 66 atoms): 138 to 294 s each on 16 vCPUs (AMD EPYC, Intel Xeon).", "r²SCAN+rVV10 single point on a slab, with a search for lower electronic states, 2 runs (64 to 66 atoms): 241 to 328 s each on 16 vCPUs (AMD EPYC).", "optB88-vdW single point on a slab, with a search for lower electronic states, 2 runs (64 to 66 atoms): 141 to 277 s each on 16 vCPUs (AMD EPYC, Intel Xeon).", "RPBE single point on a slab, with a search for lower electronic states, 2 runs (64 to 66 atoms): 111 to 124 s each on 16 vCPUs (AMD EPYC).", "rev-vdW-DF2 force constants of an adsorbate by finite differences in the DFT code (66 atoms): 267 s on 16 vCPUs (AMD EPYC)."]}